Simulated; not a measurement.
{"formula": "CrMnSi2", "space_group": "P2_1", "property": "relaxed structure and formation energy", "method": {"name": "r²SCAN", "program": "dft", "known_error": "On magnetic metals in our tests, it missed measured formation enthalpies by 0.08 eV per atom and volumes by 2% on average. Its competing phases and elements may have used any of our builds. Put on one zero, their energies agreed within 0.13 meV per atom in nine of ten, but about one magnetic run in fifty ended in another state."}, "notes": ["A learned potential took the relaxation's first steps, and DFT finished it. No distortion of lower symmetry was looked for, except any that an order of spins or orbitals brings, so the crystal may be unstable against one.", "The hull is built from a list of measured and predicted phases of these elements, in the same method. Most of those were relaxed by a learned potential and then loosely by DFT, which in a few left the potential's cell as it was.", "In our tests the cohesive energies of 22 transition metals missed by 0.4 eV per atom on average, and a compound carries its elements' errors in proportion.", "The states at the Fermi level are averaged over about 0.1 eV.", "A label such as Si1 counts that element's sites, in the structure's order.", "Our list of phases has no other structure of this formula, so none was compared.", "The relaxed crystal is itself among the listed phases, one from the Materials Project.", "r²SCAN puts the magnetic metals Cr, Fe and Co too low in energy beside many of their compounds, so one that has been made can seem unstable, most of all where that element is among its competing phases. In our tests, the formation energies of CoSb, Co₂P, Zr₂Co, HfCo₂, FeGe, FeSi and Cr₃Si lay about 0.1 to 0.2 eV per atom above measured ones, but those of Pt's alloys with Cr or Fe (CrPt₃, FePt, FePt₃ and Fe₃Pt) lay about as far below.", "r²SCAN can give a metal moments that are too large, or that the real one lacks, and can choose the wrong order."], "values": {"formation_energy_eV_per_atom": -0.261, "energy_above_hull_meV_per_atom": 42, "cohesive_energy_eV_per_atom": 4.27, "band_gap_eV": 0.0, "states_at_fermi_level_per_eV_per_atom": 0.2, "unenhanced_sommerfeld_coefficient_mJ_per_K2_per_mol_of_atoms": 0.48, "density_g_per_cm3": 5.7, "volume_Å3_per_atom": 11.89, "magnetic_order": "ferromagnetic", "kind_of_order_is_decided_in_this_method": true, "net_moment_μB_per_formula_unit": 2.99, "dimensions_of_bonding": 3, "is_polar": true, "nearest_neighbours_Å": {"Mn–Si": 2.31, "Cr–Si": 2.32}, "neighbours": {"Cr": "7 Si at 2.32 to 2.55 Å, 4 Mn at 2.78 to 2.82 Å and 2 Cr at 2.81 Å", "Mn": "7 Si at 2.31 to 2.56 Å, 4 Cr at 2.78 to 2.82 Å and 2 Mn at 2.79 Å", "Si1": "3 Cr (1 at 2.32, 1 at 2.39 and 1 at 2.55 Å) and 4 Mn (2 at 2.39, 1 at 2.55 and 1 at 2.56 Å)", "Si2": "3 Mn (1 at 2.31, 1 at 2.40 and 1 at 2.55 Å) and 4 Cr (2 at 2.40, 1 at 2.54 and 1 at 2.55 Å)"}, "shortest_distances_of_other_pairs_Å": {"Si–Si": 2.81}, "lowest_mixture_of_other_formulas": [{"formula": "CrSi2", "space_group": "I4/mmm", "share_of_atoms": 0.429, "formation_energy_eV_per_atom": -0.267, "structure_is_from": "the Materials Project"}, {"formula": "Mn5Si3", "space_group": "P6_3/mcm", "share_of_atoms": 0.4, "formation_energy_eV_per_atom": -0.378, "structure_is_from": "the Materials Project"}, {"formula": "Cr5Si3", "space_group": "P6_3/mcm", "share_of_atoms": 0.171, "formation_energy_eV_per_atom": -0.216, "structure_is_by_analogy": true}], "energy_above_that_mixture_meV_per_atom": 42}, "structure": {"cell": {"a": 4.563, "b": 4.567, "c": 4.565, "beta": 90.22}, "sites": [["Cr", "2a", 0.1392, 0, 0.1136], ["Mn", "2a", 0.3647, 0.726, 0.6123], ["Si", "2a", 0.1547, 0.2063, 0.5956], ["Si", "2a", 0.3436, 0.5167, 0.0941]], "relaxed_in": "r²SCAN", "before_relaxation": {"source": "a calculated one from the Materials Project", "space_group": "P2_1", "cell": {"a": 4.543, "b": 4.561, "c": 4.555, "beta": 90.77}, "sites": [["Cr", "2a", 0.135, 0, 0.1098], ["Mn", "2a", 0.3594, 0.7249, 0.6153], ["Si", "2a", 0.1593, 0.2104, 0.5957], ["Si", "2a", 0.3507, 0.5158, 0.1003]]}}, "notes_on_the_results": {"notes": ["The formation energy is relative to antiferromagnetic bcc Cr, antiferromagnetic δ-Mn (lower in r²SCAN than its usual form) and diamond Si.", "The CrSi₂ in the mixture lies 21 meV per atom below a measured form, which is in space group P6_422 (COD 1532201).", "The Cr₅Si₃ in the mixture lies 29 meV per atom below a measured form, which is in space group I4/mcm (COD 1527284).", "Its electrons could fill whole bands, but these overlap the next by at least 1.73 eV."]}, "run_times": {"relaxation_and_ground_state": ["The learned potential PET-OMat, first guess at the structure, which DFT may not use (8 atoms): 7 s on 4 vCPUs (Intel Xeon).", "r²SCAN single point, 8 runs: from 11 s (8 atoms, 96 k-points, spin-polarised) to 56 s (16 atoms, 216 k-points, spin-polarised, light settings) on 4 vCPUs, summing to 4.9 min.", "r²SCAN single point, 13 runs (spin-polarised): from 7 s to 45 s (both of those: 8 atoms, 392 k-points, light settings) on 16 vCPUs (AMD EPYC), summing to 4.8 min.", "r²SCAN single point (16 atoms, 6×6×6 k-mesh, spin-polarised, light settings): 4 s on one H100 GPU.", "r²SCAN relaxation, 2 runs (8 atoms, spin-polarised): 18 s (392 k-points, 6 steps) and 48 s (360 k-points, 8 steps) on 16 vCPUs (AMD EPYC).", "r²SCAN relaxation (16 atoms, 196 k-points, spin-polarised, 7 steps): 5 s on one H100 GPU.", "r²SCAN relaxation, 2 runs (16 atoms, spin-polarised): 57 s (192 k-points, 6 steps) and 3.1 min (180 k-points, 11 steps) on 4 vCPUs.", "r²SCAN single point, 3 runs (spin-polarised, light settings): from 70 s (16 atoms, 216 k-points) to 4.2 min (8 atoms, 432 k-points) on 4 vCPUs (Intel Xeon 6975P-C), summing to 8.9 min.", "r²SCAN single point, 4 runs (spin-polarised, light settings): from 25 s to 4.1 min (both of those: 16 atoms, 216 k-points) on 16 vCPUs (AMD EPYC), summing to 7.0 min.", "r²SCAN single point with band energies, 2 runs (8 atoms, 896 k-points, spin-polarised): 23 s (bands at 20 k-points) and 43 s (bands at 562 k-points) on 16 vCPUs.", "r²SCAN single point with band energies (8 atoms, 896 k-points, bands at 46 k-points, spin-polarised): 91 s on 4 vCPUs (Intel Xeon Platinum 8488C).", "Together these used 5.0 vCPU-hours and 9 s of an H100."]}}